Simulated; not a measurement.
{"formula": "SrBi2HfO6", "space_group": "R3", "property": "spin–orbit splittings at the band edges", "method": {"name": "r²SCAN with spin–orbit coupling", "program": "dft", "known_error": "In our tests on 11 semiconductors with no atom heavier than tellurium, r²SCAN's split-off energies were typically 5% under the measured ones (in Carrier and Wei, arXiv:cond-mat/0403409), while its gaps are usually too narrow, and its spin splittings have had only one test against measurement (Sakano et al., arXiv:1205.3005)."}, "notes": ["The bands, and so the gap, were made self-consistent with spin–orbit coupling, with no atom moved.", "Coordinates of k are in the reciprocal axes of the conventional cell.", "The remaining notes are on the crystal's structure and ground state.", "With spin–orbit coupling a gap in r²SCAN is usually too narrow, so it needn't be nearer the real one than the gap without."], "structure": {"cell": {"a": 6.014, "c": 15.065}, "sites": [["Sr", "3a", 0, 0, 0], ["Bi", "3a", 0, 0, 0.2216], ["Bi", "3a", 0, 0, 0.7212], ["Hf", "3a", 0, 0, 0.5128], ["O", "9b", 0.0681, 0.3282, 0.1224], ["O", "9b", 0.0783, 0.6708, 0.2823]], "relaxed_in": "r²SCAN", "starting_structure": "a calculated one from the Alexandria database"}, "values": {"r²SCAN_gap_without_the_coupling_eV": 3.49, "r²SCAN_gap_with_the_coupling_eV": 2.83, "valence_top_at": "near k = (0.63, −0.42, 0.54)", "conduction_bottom_at": "near k = (0.17, 0.33, 1.08)", "valence_spin_splitting_meV": 24, "conduction_spin_splitting_meV": 600}, "ground_state": {"method": "r²SCAN", "program": "dft", "energy_above_hull_meV_per_atom": 103, "magnetic_order": "none"}, "notes_on_the_results": {"notes": ["Without the coupling, the conduction edge at the zone-boundary point k = (0, 0.5, 1) has three levels within 934 meV. With it, the second pair of levels there lies 591 meV higher than the first, and the third 1.71 eV higher. The closest fit to one threefold level has a split-off energy of 1.27 eV, with the reverse of the coupling's sign in p orbitals. That doesn't count as a value, since levels so far apart may be unrelated, and fit by chance.", "Without the coupling, the valence edge isn't a threefold level that lies clear of the other bands, so it gets no split-off energy.", "Spins at the valence edge: the band's two branches lie 24 meV apart. The edge is a valley away from the k-points at which time reversal makes them meet, so it has no linear coefficient. Of such points the band comes nearest to the edge at Γ, 106 meV lower, near which its branches part by 2αk, with α of 0.18 eV Å across [0 0 1] and next to nothing along it.", "Spins at the conduction edge: the next level's spin isn't opposed to the edge's. The edge and the nearest level with an opposed spin lie 599 meV apart. The edge is a valley away from the k-points at which time reversal makes them meet, so it has no linear coefficient. Of such points the band comes nearest to the edge at the zone-boundary point k = (0, 0.5, 1), 169 meV higher, near which its branches part by 2αk, with α of 1.58 eV Å roughly along [3 −3 1], 0.37 roughly along [1 1 0], and 0.16 at right angles to both.", "The remaining notes are on the crystal's structure and ground state.", "Without spin–orbit coupling, a wide gap in r²SCAN of an oxide of Bi is typically within about 10% of the measured edge of absorption."]}, "run_times": {"this_property": ["r²SCAN+SOC single point with band energies (10 atoms, 4×4×4 k-mesh, with a search for the band edges over many further k-points): 19 s on 16 vCPUs (AMD EPYC)."]}}